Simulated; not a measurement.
{"formula": "LiTaO3", "space_group": "R3c", "property": "point defect", "of": {"defect": "Hf on Li's site"}, "method": {"name": "DD-RSH-CAM supercell at one k-point, with the atoms relaxed from where r²SCAN left them after a search in PBEsol, and corrected for its size, with r²SCAN's changes of energy in a larger supercell of 190 atoms", "program": "VASP 6.6.1, with our DFT code for the band gap and the permittivities, and pydefect 0.10.1 for the correction", "known_error": "Only four levels of V to Ni in semiconductors were checked, which were 0.5 eV from measured ones on average and up to 1.2; those tests had no larger supercell, no relaxation in the hybrid and no 4d or 5d guest. This method failed a later check on impurities of many sorts, though it would have passed without the cases in Ge. It missed 6 of 24 measured levels, and we allowed at most a fifth. With each missed one put at a band edge, it was off by 19% of the gap on average, and a guess of mid-gap by 28%. That leaves out 82 more, which it hadn't settled or hadn't been run for. Of the 17 in hosts other than Ge it missed 3, and was off by 14%, against that guess's 25%."}, "notes": ["Charges from +3 to +1 were calculated, in a supercell of 80 atoms whose images lie 10.3 Å apart. There, at one mean-value k-point, away from Γ, VASP relaxed twelve defect structures with PBEsol, and then, with r²SCAN, the best at each charge that the defect held. A relaxation stops, often at its first step in the second functional, once it is predicted to gain under 4 meV more in the first or 8 meV in the second, and that gain is counted. One that runs out of steps may have up to 50 meV left. The size correction (after Kumagai and Oba) uses a static permittivity of 33 to 39 by axis.", "Where Hf has a partly filled d or f shell, its levels are less sure, since its starting structures and spins come from semilocal functionals, and a hybrid too can misplace such a shell.", "Each charge's spin was chosen at a k-point that splits degenerate levels, and in PBEsol unless another came close there, so a higher one may be the true one. Only the nearest neighbours are listed, so longer bonds may be left out.", "Spin–orbit coupling is left out, though it is strong in the 5d shell of Hf, so any level or spin that involves that shell is less sure.", "The remaining notes are on the crystal's structure and ground state.", "In a wide-gap oxide of Ti, V, Nb, Ta, Mo or W, the gap in r²SCAN is typically 0 to 15% below the measured edge of absorption, by our tests.", "With spin–orbit coupling a gap in r²SCAN is usually too narrow, so it needn't be nearer the real one than the gap without."], "caution": "Some of these results are doubtful; see the notes after them.", "values": {"host_band_gap_eV": 6.68, "stable_charges": null, "transition_levels": [{"charges": "+3/+2", "above_valence_band_eV": 5.81, "below_conduction_band_eV": 0.87}, {"charges": "+2/+1", "above_valence_band_eV": null, "below_conduction_band_eV": null}, {"charges": "+1/0", "above_valence_band_eV": null, "below_conduction_band_eV": null}], "capture_of_a_carrier": {"charge_before": 2, "captures": "hole", "zero_phonon_line_eV": 5.81, "relaxation_energy_eV": 0.82, "mean_phonon_energy_meV": 97, "huang_rhys_factor": 8.5, "classical_barrier_to_nonradiative_capture_eV": 7.55, "emission_peak_if_radiative_eV": 4.99, "emission_width_at_300_K_eV": 0.68}}, "structure": {"cell": {"a": 5.136, "c": 13.8}, "sites": [["Li", "6a", 0, 0, 0], ["Ta", "6a", 0, 0, 0.2168], ["O", "18b", 0.0471, 0.3437, 0.2856]], "relaxed_in": "r²SCAN", "starting_structure": "a measured one from the Crystallography Open Database"}, "ground_state": {"method": "r²SCAN", "program": "our DFT code", "energy_above_hull_meV_per_atom": 0, "magnetic_order": "none"}, "notes_on_the_results": {"notes": ["VASP then relaxed the perfect cell and two of the defect's structures in DD-RSH-CAM, on the same lattice. The perfect cell's atoms moved by up to 0.04 Å, which gained 0.32 eV, and the defect's structures were given the same moves beforehand. The valence-band top is the perfect cell's highest level, moved by r²SCAN's step from its k-point to the true top. The gap of 6.68 eV is DD-RSH-CAM's by our DFT code on r²SCAN's structure, plus the 0.10 eV by which relaxing widened it at the cell's k-point. These values leave out spin–orbit coupling, which narrows the ground state's gap by 0.13 eV. DD-RSH-CAM's share of exact exchange falls from 100% at short range to 22% at long range, which is the inverse of the crystal's electronic permittivity, and is half way between at 0.3 Å. Where a band edge is made of d levels whose shell isn't full, DD-RSH-CAM's gap can be far too wide: by 1 to 3 eV in the monoxides from MnO to NiO (Liu et al., 2020, J. Phys.: Condens. Matter 32, 015502). In our tests it is 0.7 eV too wide in TiO₂, whose shell is empty, and in LiCoO₂, whose cobalt has no moment, it is 6.5 eV where HSE06 gives 4.2.", "With r²SCAN, VASP also relaxed the states that are stable or nearly so in a larger supercell, of 190 atoms whose images lie 13.7 Å apart, and corrected them likewise. That changed their energies by +0.11 eV at +3 and +0.04 eV at +2. DD-RSH-CAM wasn't run in that cell, and its energies at those charges are given the same changes.", "As the Fermi level rises through the gap, the defect's charge seems to go from +3 to +2, then +1, then 0. (+3/+2) lies 5.81 eV above the valence-band top and 0.87 eV below the conduction-band bottom. (+2/+1) isn't settled: at a charge of +1, a further electron may well be held like the one before it, but this method can't show by how much. (+1/0) isn't settled: at a charge of +1, a further electron may well be held like the one before it, but this method can't show by how much. It isn't known whether the defect can turn negative.", "Counting from the valence-band top, the study from r²SCAN's energies, in HSE06's gap of 5.4 eV, has (+3/+2) at 4.86 eV; (+2/+1) not settled; (+1/0) not settled. That puts (+3/+2) 0.52 eV below HSE06's conduction-band bottom. That study's energy at a charge of +2 isn't plain r²SCAN's, whose self-interaction tends to spread a carrier. The trapped electron's energy is taken from its orbital, as calculated in the same structure without that carrier. Not all of that study's levels are settled.", "At a charge of +3, it has 6 O at 2.02 to 2.14 Å, where Li had 6 O at 2.06 to 2.29 Å. At a charge of +2, with one unpaired electron and 66% of the atoms' spin on one Ta, it has 6 O at 1.99 to 2.15 Å, where Li had 6 O at 2.06 to 2.29 Å.", "The defect's own relaxation in DD-RSH-CAM gained 0.10 eV at +3 and 0.12 eV at +2. With self-interaction taken out, the study in r²SCAN traps an electron 0.52 eV from the conduction-band bottom, at a charge of +2. Methods can differ by half an eV or more on such a carrier, even on one structure.", "At a charge of +2 the defect can capture a hole from the valence-band top, which frees 5.81 eV. The atoms then move, by 1.4 amu^½ Å in mass-weighted distance, and give 0.82 eV to phonons, so the emission peaks at 4.99 eV. Of that relaxation, 0.34 eV is the correction for the cell's size, mostly for the ions' polarisation beyond it. The motion and its forces are only those within the cell. By the forces that set off that motion, the phonons' mean energy is 97 meV, and so the Huang–Rhys factor is 8.5. That makes the band 0.67 eV wide at half its height in the cold, and 0.68 eV at 300 K. The two states' parabolas cross 7.6 eV up, which is the classical barrier to capture without light. Any error in DD-RSH-CAM's gap passes into these energies. Stiff modes rule the phonons' mean energy, so the Huang–Rhys factor is a lower bound. This isn't the light of a transition within Hf's own d or f shells, which wasn't calculated. This hybrid's light wasn't checked against measurement.", "This defect has no settled list of stable charges in HSE06 or DD-RSH-CAM, so the functionals aren't compared on those, or on whether it has donor or acceptor levels. The one level that can be compared is (+3/+2): r²SCAN, HSE06 and DD-RSH-CAM put it 90%, 89% and 87% of the way up their gaps, and differ by 3% of the gap. Levels that aren't settled in r²SCAN, HSE06 or DD-RSH-CAM are left out of this comparison, and the functionals may differ more on those. These results aren't independent: each hybrid starts from r²SCAN's structures and spins and tries no other charge, and r²SCAN takes HSE06's band edges.", "The remaining notes are on the crystal's structure and ground state.", "Learned potentials relaxed some other structures of this formula and put them higher, and DFT didn't calculate them, so one may still be lower."]}, "run_times": {"this_property": ["Our DFT code, r²SCAN DFPT permittivity and Born charges with their ground state (10 atoms, 108 k-points, further k-points of its own for the field's response): 15 s on 4 vCPUs (AMD EPYC 7R43).", "Our DFT code, RPA@r²SCAN dielectric matrix at one q-point with its ground state (10 atoms, 4 k-points, 943 empty bands, 150 eV screening cutoff): 4 s on 16 vCPUs (AMD EPYC).", "Our DFT code, DD-RSH-CAM single point (10 atoms, 4×4×4 k-mesh): 23 s on 16 vCPUs (Intel Xeon).", "Our DFT code, DD-RSH-CAM's screened stand-in single point with band energies (10 atoms, 4×4×4 k-mesh, bands at 3 k-points): 14 s on 16 vCPUs (AMD EPYC).", "Our DFT code, r²SCAN single point (10 atoms, 108 k-points): 4 s on 4 vCPUs (Intel Xeon 6975P-C).", "Our DFT code, HSE06 single point with band energies (10 atoms, 4×4×4 k-mesh, bands at 3 k-points): 14 s on 16 vCPUs (Intel Xeon).", "Our DFT code, r²SCAN single point with band energies (10 atoms, 6×6×6 k-mesh, bands at 4 k-points): 6 s on 4 vCPUs (AMD EPYC 9R45).", "Our DFT code, r²SCAN DFPT Γ-point phonons, permittivity and Born charges with their ground state (10 atoms, 108 k-points, further k-points of its own for the field's response): 42 s on 4 vCPUs (Intel Xeon Platinum 8259CL).", "pydefect, finite-size charge corrections, 27 runs: 2 to 5 s each on 4 vCPUs (AMD EPYC), summing to 68 s.", "Its runs, timed or not, include those on the perfect crystal, and the semilocal search for the defect's structures."]}}